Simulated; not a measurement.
{"formula": "LiLaZr2N4", "space_group": "Cmcm", "property": "orbital make-up of the electronic states", "method": {"name": "r²SCAN, with Löwdin's projections of the states", "program": "our DFT code", "known_error": "In our tests on 61 crystals, our DFT code and VASP agreed within 0.05 eV on a centre and 1 point on a share nine times in ten, but another choice of orbitals often changes a share by 10 to 60% of itself, and typically moves a centre by 0.1 eV, or by 0.3 for an early metal's d and 0.7 for a metal's p."}, "notes": ["Our DFT code projects the states on free atoms' orbitals, made orthogonal by Löwdin's method, and our own script averages over energy, so counts and shares are approximate.", "A shell's centre is the mean energy of the middle 80% of its filled states, over all its element's atoms, and its marks are the means around their 10% and 90% points. Its count includes its share of the bonds, so a formally empty shell has one too.", "What a shell has below the lowest energy that is counted, as in the 2s bands of N, O and F, is left out, so its count can be short.", "Energies are from the valence-band top, and states are counted down to −12 eV. A shell may have gaps between its marks, so its centre is a mean and needn't be a level. Weight in a distant band can pull a mark far out, and the centre too.", "The shares of the highest filled and the lowest empty state are means over any states that are degenerate with them. Those within 0.3 eV can differ, since a flatter band nearby can outweigh that state.", "The rest of the states lies in shells that aren't named, such as most elements' outer s, or in no orbital, as between the atoms. Most metals' empty p shells aren't projected on, so their neighbours' counts and shares take in part of that weight.", "The d shell of La is wide enough to take in part of the neighbours' states, so its weight in the filled states can be too high.", "The f shell of La is empty in the free atom, so its count is mixed in from other states, and its weight in the filled states depends much on the projection.", "r²SCAN puts the empty f levels of La too low, so their share of the lowest empty states can be too high."], "caution": "The crystal's structure or ground state is in some doubt; see the notes after the results.", "structure": {"cell": {"a": 3.321, "b": 10.902, "c": 11.127}, "sites": [["Li", "4c", 0, 0.1626, 0.25], ["La", "4c", 0, 0.8968, 0.25], ["Zr", "8f", 0, 0.3652, 0.5569], ["N", "4a", 0, 0, 0], ["N", "4c", 0, 0.5645, 0.25], ["N", "8f", 0, 0.2611, 0.1086]], "relaxed_in": "r²SCAN", "starting_structure": "a calculated one from the Alexandria database"}, "values": {"filled_shells": {"La 5d": {"electrons_per_atom": 1.4, "centre_eV": -2.4, "lower_mark_eV": -3.8, "upper_mark_eV": -1.1}, "La 4f": {"electrons_per_atom": 0.2, "centre_eV": -1.48, "lower_mark_eV": -3.1, "upper_mark_eV": -0.5}, "Zr 4d": {"electrons_per_atom": 2.1, "centre_eV": -2.82, "lower_mark_eV": -3.9, "upper_mark_eV": -1.5}, "N 2p": {"electrons_per_atom": 4.2, "centre_eV": -2.19, "lower_mark_eV": -3.7, "upper_mark_eV": -0.7}}, "shares_within_0.3_eV_of_the_valence_band_top_percent": {"N 2p": 90, "Zr 4d": 3, "La 4f": 2, "La 5d": 2, "the rest": 3}, "shares_within_0.3_eV_of_the_conduction_band_bottom_percent": {"Zr 4d": 50, "La 5d": 28, "N 2p": 17, "La 4f": 3, "the rest": 3}, "shares_of_the_highest_filled_state_percent": {"N 2p": 94, "La 5d": 2, "La 4f": 1, "Zr 4d": 1, "the rest": 3}, "shares_of_the_lowest_empty_state_percent": {"Zr 4d": 51, "La 5d": 29, "N 2p": 15, "La 4f": 3, "the rest": 2}}, "ground_state": {"method": "r²SCAN", "program": "our DFT code", "energy_above_hull_meV_per_atom": 0, "magnetic_order": "none"}, "notes_on_the_results": {"notes": ["The remaining notes are on the crystal's structure and ground state.", "In r²SCAN, a gap as narrow as this crystal's is often half the real one, or less."]}, "run_times": {"this_property": ["Our DFT code, r²SCAN single point with density of states (16 atoms, 243 k-points, 1,445-point k-mesh for the density of states): 37 s on 16 vCPUs (Intel Xeon)."]}}